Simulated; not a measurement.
{"formula": "Ba2Co2As2N", "space_group": "P-1", "property": "magnetic ground state among collinear orders", "method": {"name": "r²SCAN", "program": "dft", "known_error": "On metals of V to Ni other than oxides and halides in our tests, it told rightly whether a magnet has a net moment or is an antiferromagnet in 82 of 96, made strong magnets' net moments 14% too large on average, and gave moments to 13 of 22 that have no magnetic order. Its competing phases and elements may have used any of our builds. Put on one zero, their energies agreed within 0.13 meV per atom in nine of ten, but about one magnetic run in fifty ended in another state."}, "notes": ["The moments are spins alone, and a site's is that within a sphere whose radius is about 0.4 of its atom's shortest bond.", "Plain r²SCAN's moments in the antiferromagnetic metals that we tested were about right where the measured ones are large, but 1 to 2 μB too high where those are about 2 μB or less. Plain r²SCAN also gives moments, small or large, to many metals that have no magnetic order.", "r²SCAN puts the magnetic metals Cr, Fe and Co too low in energy beside many of their compounds, so this crystal's energy above the hull may be too high."], "caution": "Some of these results are doubtful; see the notes after them.", "values": {"magnetic_order": "antiferromagnetic", "kind_of_order_is_decided_in_this_method": true, "net_moment_μB_per_formula_unit": 0.0, "site_moments_μB": {"Co": [1.45, -1.45], "As": [0.03, -0.03]}, "list_of_orders": [{"order": "the ground state's order (spins opposed in half of the Co–Co pairs at 3.35 Å, all at 3.53 Å, all at 6.66 Å and half at 6.69 Å)", "energy_meV_per_magnetic_atom": -127}, {"order": "spins opposed in half of the Co–Co pairs at 3.35 Å, all at 3.53 Å, none at 6.66 Å and half at 6.69 Å", "energy_meV_per_magnetic_atom": -123}, {"order": "spins opposed in all of the Co–Co pairs at 3.35 Å, all at 3.53 Å, all at 6.66 Å and none at 6.69 Å", "energy_meV_per_magnetic_atom": -90}, {"order": "spins opposed in none of the Co–Co pairs at 3.35 Å, all at 3.53 Å, all at 6.66 Å and all at 6.69 Å", "energy_meV_per_magnetic_atom": -62}, {"order": "no moments", "energy_meV_per_magnetic_atom": 0}]}, "structure": {"cell": {"a": 4.136, "b": 6.161, "c": 6.669, "alpha": 98.41, "beta": 107.58, "gamma": 107.48}, "sites": [["Ba", "2i", 0.248, 0.7967, 0.6925], ["Co", "2i", 0.0666, 0.2689, 0.9256], ["As", "2i", 0.4447, 0.6292, 0.2235], ["N", "1a", 0, 0, 0]], "relaxed_in": "r²SCAN", "starting_structure": "a calculated one from the Alexandria database"}, "ground_state": {"method": "r²SCAN", "program": "dft", "energy_above_hull_meV_per_atom": 4}, "notes_on_the_results": {"notes": ["By their coarse meshes of k-points, the list's energies can be several meV off.", "The crystal's relaxation began in space group C2/m with 7 atoms in the primitive cell, and didn't keep that symmetry.", "Spins are opposed in all of the Co–Co pairs at 3.14 Å and in all at 3.53 Å. The spins form alternating (1 −2 0) layers, 2.8 Å apart. The pairs that N bridges at over 140° are Co–N–Co at 3.53 Å (180°), all opposed.", "This is the lowest state found from 22 collinear starts. The list's distances and energies, per Co, are from rougher runs with fewer k-points, on one structure from earlier in the search, far from the final one. With the two compared states relaxed and with the full k-points, this state lies 95 meV per Co below the state without moments."]}}